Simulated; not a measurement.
{"formula": "Cu3Ni(OH)6Cl2", "space_group": "R-3m", "property": "relaxed structure and formation energy", "method": {"name": "r²SCAN+U (U = 3 eV on Cu and 2.4 eV on Ni)", "program": "dft", "known_error": "On oxides, oxysalts and halides of mono- and divalent Cu in our tests, each left out of the fit of its elements' energies, it missed measured formation enthalpies by 0.02 eV per atom on average. Its competing phases and elements may have used one too. Put on one zero, their energies agreed within 0.13 meV per atom in nine of ten, but about one magnetic run in fifty ended in another state."}, "notes": ["A learned potential took the relaxation's first steps, and DFT finished it. No distortion of lower symmetry was looked for, except any that an order of spins or orbitals brings, so the crystal may be unstable against one.", "The hull is built from a list of measured and predicted phases of these elements, in the same method. Most of those were relaxed by a learned potential and then loosely by DFT, which in a few left the potential's cell as it was.", "The energies of the metals with a U, and of O₂, F₂ and Cl₂, each have a shift that is fitted to measured formation enthalpies.", "The formation energy leaves out zero-point energy, which matters with so much hydrogen.", "Our list of phases has no other structure of this formula, so none was compared.", "A non-collinear magnetic order, of which none was calculated, may be lower.", "Its gap is called direct or indirect in the zone of the magnetic cell, which is twice as large as the crystal's primitive cell and folds its bands.", "In our tests on ten oxides and oxychlorides of divalent Cu, the gap in r²SCAN with a U missed measured ones by 0.4 eV on average, and was from 1.0 too narrow to 0.4 too wide.", "r²SCAN+U can choose the wrong magnetic order, or give one to a crystal that really has none.", "Where Cu is beyond divalent, the gap and the moments can be false: r²SCAN with a U gave both to LaCuO₃, whose films are paramagnetic metals (Wang et al., arXiv:2504.07369, 2025)."], "caution": "Some of these results are doubtful; see the notes after them.", "structure": {"cell": {"a": 6.865, "c": 13.764}, "sites": [["Cu", "9d", 0.5, 0, 0.5], ["Ni", "3a", 0, 0, 0], ["O", "18h", 0.1261, 0.8739, 0.1047], ["H", "18h", 0.1327, 0.8673, 0.5915], ["Cl", "6c", 0, 0, 0.3088]], "relaxed_in": "r²SCAN+U (U = 3 eV on Cu and 2.4 eV on Ni)", "before_relaxation": {"source": "a calculated one from the Materials Project", "space_group": "R-3m", "cell": {"a": 6.981, "c": 13.692}, "sites": [["Cu", "9d", 0.5, 0, 0.5], ["Ni", "3a", 0, 0, 0], ["O", "18h", 0.1245, 0.8755, 0.1064], ["H", "18h", 0.1336, 0.8664, 0.5897], ["Cl", "6c", 0, 0, 0.3197]]}}, "values": {"formation_energy_eV_per_atom": -1.043, "energy_above_hull_meV_per_atom": 0, "band_gap_eV": 2.09, "gap_is_direct": false, "least_direct_gap_eV": 2.17, "density_g_per_cm3": 3.74, "volume_Å3_per_atom": 10.4, "magnetic_order": "antiferromagnetic", "kind_of_order_is_decided_in_this_method": true, "net_moment_μB_per_formula_unit": 0.0, "dimensions_of_bonding": 3, "is_polar": false, "nearest_neighbours_Å": {"O–H": 0.98, "Cu–O": 1.98, "Ni–O": 2.08, "H–Cl": 2.09}, "neighbours": {"Cu": "4 O at 1.98 Å and 2 Cl at 2.79 Å [CuO₄Cl₂ octahedron, uneven bonds, angles 82 to 98°]", "Ni": "6 O at 2.08 Å [NiO₆ octahedron, angles 77 to 103°]", "O": "1 H at 0.98 Å, 2 Cu at 1.98 Å and 1 Ni at 2.08 Å", "H": "1 O at 0.98 Å, facing 1 Cl at 2.09 Å (O–H···Cl 164°)", "Cl": "3 H at 2.09 Å (bonded to other atoms) and 3 Cu at 2.79 Å"}, "shortest_distances_of_other_pairs_Å": {"Cu–Ni": 3.03, "Cu–Cu": 3.43}, "lowest_mixture_of_other_formulas": [{"formula": "Cu2(OH)3Cl", "space_group": "P2_1/c", "share_of_atoms": 0.75, "formation_energy_eV_per_atom": -0.974, "structure_is_from": "the Materials Project"}, {"formula": "Ni2(OH)3Cl", "space_group": "R-3m", "share_of_atoms": 0.25, "formation_energy_eV_per_atom": -1.179, "structure_is_by_analogy": true}], "energy_above_that_mixture_meV_per_atom": -18}, "notes_on_the_results": {"notes": ["The formation energy is relative to Cu's fitted energy, Ni's fitted energy, O₂'s fitted energy, H₂ molecules and Cl₂'s fitted energy.", "In its magnetic order, a distortion shifts atoms by up to 0.01 Å, which is averaged out in the structure that is given.", "Occupations of the d shells' natural orbitals, out of 1 for each spin, with U = 3 eV on Cu and 2.4 eV on Ni: Cu, majority 1.00 × 3, 0.99 × 2 and minority 1.00 × 3, 0.99, 0.31; Ni, majority 1.00 × 4, 0.99 and minority 1.00 × 2, 0.99, 0.14 × 2.", "The electrons with a U may settle in several states, and this is the lowest that a search found in this cell."]}, "run_times": {"relaxation_and_ground_state": ["The learned potential PET-OMat, first guess at the structure, which DFT may not use (18 atoms): 7 s on 4 vCPUs (Intel Xeon).", "r²SCAN+U single point, 10 runs: from 6 s (18 atoms, 4×4×4 k-mesh, light settings) to 30 s (36 atoms, 32 k-points, spin-polarised, light settings) on 4 vCPUs (AMD EPYC), summing to 2.8 min.", "r²SCAN+U single point, 7 runs (spin-polarised): from 9 s (18 atoms, 6×6×6 k-mesh) to 45 s (36 atoms, 108 k-points) on 16 vCPUs (AMD EPYC), summing to 2.2 min.", "r²SCAN+U search for the lowest filling of the orbitals, 2 runs (spin-polarised, light settings): 31 s (18 atoms, 3×3×3 k-mesh) and 42 s (36 atoms, 12 k-points) on 4 vCPUs (AMD EPYC).", "r²SCAN+U relaxation, 2 runs (spin-polarised): 17 s (18 atoms, 4×4×4 k-mesh, 9 steps) and 24 s (36 atoms, 24 k-points, 6 steps) on 16 vCPUs (AMD EPYC).", "r²SCAN+U single point with band energies, 2 runs (36 atoms, 108 k-points, spin-polarised): 64 s (bands at 41 k-points) and 92 s (bands at 86 k-points) on 16 vCPUs (AMD EPYC).", "Together these used 1.7 vCPU-hours."]}}